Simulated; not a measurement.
{"formula": "RbBe2F5", "space_group": "C2", "property": "Seebeck coefficient against doping and temperature", "of": {"carriers": "electrons"}, "method": {"name": "Boltzmann equation at a constant relaxation time, on HSE06's bands with spin–orbit coupling, as our own script fitted them to its levels and r²SCAN's", "program": "The DFT code and BoltzTraP2 26.3.1", "known_error": "In our only tests with gaps over 1 eV in r²SCAN, on three oxides and TiCoSb, whose gaps reach 2.2 eV, it fell short of all 14 measured coefficients, typically by a third."}, "notes": ["BoltzTraP2 interpolated the bands from 270 k-points that symmetry leaves distinct, and misses further points near the edges by about 1 meV.", "Each mass is that of one parabolic band with as many electrons and the same conductivity or Seebeck coefficient.", "The values without an axis are for grains of all orientations side by side. In so low a symmetry the axes are the conductivity's principal ones, which are found anew at each doping and temperature.", "While one sign of carrier conducts, the coefficient depends on how the relaxation time changes with energy, and not on its length. The second set of values has scattering in proportion to the density of states, which in doped crystals missed measurements by more, nearly always falling short, and sometimes had the wrong sign.", "The highest power factor is sought among the dopings of 10¹⁷ to 10²¹ per cm³ that give the coefficient the carriers' own sign, and leave the Fermi level within 0.5 eV of the gap.", "Doping only moves the Fermi level in the static crystal's bands, which is crude at 10²¹ per cm³. Phonon drag and polarons are left out, and whether the crystal can be so doped or so heated isn't calculated.", "The remaining notes are on the crystal's structure and ground state.", "The gap of a halide in r²SCAN is typically 25 to 35% too narrow, by our tests."], "caution": "Some of these results are doubtful; see the notes after them.", "structure": {"cell": {"a": 8.184, "b": 4.474, "c": 6.157, "beta": 94.76}, "sites": [["Rb", "2a", 0, 0, 0], ["Be", "4c", 0.1657, 0.5839, 0.5885], ["F", "2b", 0, 0.7378, 0.5], ["F", "4c", 0.1622, 0.4804, 0.8179], ["F", "4c", 0.1967, 0.3265, 0.4248]], "relaxed_in": "r²SCAN", "starting_structure": "a calculated one from the Materials Project"}, "values": {"net_doping_per_cm3": [1e+18, 1e+19, 1e+20, 1e+21], "seebeck_coefficient_microvolt_per_K": {"300 K": [-424, -232, -79, null], "600 K": [-514, -318, -139, null], "900 K": [-567, -370, -182, null]}, "seebeck_coefficient_with_scattering_by_density_of_states_microvolt_per_K": {"300 K": [-375, -188, -54, null], "600 K": [-467, -272, -104, null], "900 K": [-520, -323, -142, null]}, "seebeck_coefficient_by_axis_microvolt_per_K": {"best conducting": {"300 K": [-424, -231, -79, null], "600 K": [-514, -318, -140, null], "900 K": [-567, -370, -183, null]}, "second": {"300 K": [-424, -232, -78, null], "600 K": [-514, -318, -138, null], "900 K": [-566, -369, -182, null]}, "third": {"300 K": [-424, -232, -79, null], "600 K": [-514, -318, -138, null], "900 K": [-566, -369, -182, null]}}, "conductivity_over_relaxation_time_1e18_per_ohm_m_s": {"300 K": [0.048, 0.48, 4.7, null], "600 K": [0.047, 0.47, 4.7, null], "900 K": [0.047, 0.47, 4.6, null]}, "conductivity_over_relaxation_time_by_axis_1e18_per_ohm_m_s": {"best conducting": {"300 K": [0.049, 0.49, 4.8, null], "600 K": [0.049, 0.49, 4.8, null], "900 K": [0.048, 0.48, 4.8, null]}, "second": {"300 K": [0.047, 0.47, 4.6, null], "600 K": [0.046, 0.46, 4.6, null], "900 K": [0.046, 0.46, 4.5, null]}, "third": {"300 K": [0.047, 0.47, 4.6, null], "600 K": [0.046, 0.46, 4.6, null], "900 K": [0.046, 0.46, 4.5, null]}}, "fermi_level_above_the_conduction_band_bottom_eV": {"300 K": [-0.06, 0.0, 0.13, null], "600 K": [-0.18, -0.06, 0.11, null], "900 K": [-0.32, -0.13, 0.08, null]}, "conductivity_mass_in_electron_masses": {"300 K": [0.59, 0.59, 0.6, null], "600 K": [0.6, 0.6, 0.6, null], "900 K": [0.61, 0.61, 0.61, null]}, "seebeck_mass_in_electron_masses": {"300 K": [0.58, 0.58, 0.59, null], "600 K": [0.59, 0.59, 0.59, null], "900 K": [0.59, 0.59, 0.59, null]}, "highest_power_factor_over_relaxation_time_1e10_W_per_m_K2_s": {"300 K": 3.2, "600 K": 9.0, "900 K": 16}, "doping_at_that_power_factor_per_cm3": {"300 K": 4e+19, "600 K": 1e+20, "900 K": 2e+20}, "seebeck_coefficient_at_that_power_factor_microvolt_per_K": {"300 K": -130, "600 K": -131, "900 K": -136}, "gap_of_these_bands_eV": 9.58}, "ground_state": {"method": "r²SCAN", "program": "dft", "energy_above_hull_meV_per_atom": 0, "magnetic_order": "none"}, "notes_on_the_results": {"notes": ["The bands are r²SCAN's, corrected by a fit to HSE06's own levels at 79 k-points. Near the edges the fit misses a point that is left out of it by about 1 meV, on average.", "The bands have a gap of 9.58 eV, against a gap of 8.21 eV in r²SCAN with spin–orbit coupling.", "Within 0.3 eV of their bottom, the conduction bands have minima at Γ (one valley).", "A null Seebeck coefficient at one doping is where the Fermi level would lie over 0.5 eV beyond the gap, which wasn't calculated.", "The remaining notes are on the crystal's structure and ground state.", "The crystal's relaxation began in space group P1 with 8 atoms in the primitive cell, and ended within 0.03 Å of the higher symmetry of space group C2."]}, "run_times": {"this_property": ["r²SCAN+SOC single point with band energies, 4 runs (8 atoms, 90 k-points): from 6 s (bands at 31 k-points) to 13 s (bands at 170 k-points) on 16 vCPUs, summing to 38 s.", "Gaussian-process model of a hybrid's correction to the bands, 3 runs: 3 to 5 s each on 4 vCPUs (Intel Xeon), summing to 11 s.", "HSE06+SOC single point with band energies, 2 runs (8 atoms, 60 k-points, light settings): 36 s (bands at 28 k-points) and 78 s (bands at 20 k-points) on 16 vCPUs.", "BoltzTraP2, band interpolation and Boltzmann transport (8 atoms, 16 bands, 270 irreducible k-points): 13 s on 4 vCPUs (Intel Xeon).", "BoltzTraP2, band interpolation and search for valleys (8 atoms, 16 bands, 270 irreducible k-points): 7 s on 4 vCPUs (Intel Xeon).", "Together these used 43 vCPU-minutes."]}}